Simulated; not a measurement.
{"formula": "Tl(BF4)F", "space_group": "P-1", "property": "Bader charges", "method": {"name": "r²SCAN, with Bader's analysis of the density", "program": "our DFT code", "known_error": "In our tests on over 100 crystals, our DFT code's and VASP's mean charges of an element differed by 0.01 e in the median, and by about 0.3 e at most, in perchlorates, where our DFT code's match a calculation with all the electrons."}, "notes": ["Sites are numbered by element in the order of the structure's list, and are given only where an element's atoms differ by 0.05 e or more.", "A Bader charge is not an oxidation state: in a salt it's usually smaller, and in an alloy it also counts how the atoms share the space.", "Our own script averages the atoms' charges, and gives any maximum of the density on a bond between two like atoms of a non-metal or metalloid to those atoms.", "The values leave out spin–orbit coupling.", "The remaining notes are on the crystal's structure and ground state.", "The gap of a halide in r²SCAN is typically 25 to 35% too narrow, by our tests."], "structure": {"cell": {"a": 4.94, "b": 6.942, "c": 7.329, "alpha": 60.1, "beta": 81.6, "gamma": 83.99}, "sites": [["Tl", "1a", 0, 0, 0], ["Tl", "1h", 0.5, 0.5, 0.5], ["B", "2i", 0.0565, 0.3274, 0.3004], ["F", "2i", 0.142, 0.5321, 0.1409], ["F", "2i", 0.2362, 0.6745, 0.6719], ["F", "2i", 0.1317, 0.3022, 0.4964], ["F", "2i", 0.1631, 0.1542, 0.2724], ["F", "2i", 0.5105, 0.2234, 0.7778]], "relaxed_in": "r²SCAN", "starting_structure": "a calculated one from the Alexandria database"}, "values": {"mean_charges_e": {"Tl": 1.45, "B": 2.52, "F": -0.79}, "charges_of_unlike_sites_e": {"Tl1": 0.96, "Tl2": 1.93, "F1": -0.86, "F2": -0.81, "F3": -0.83, "F4": -0.85, "F5": -0.61}, "mean_basin_volumes_Å3": {"Tl": 22.9, "B": 1.0, "F": 15.5}}, "ground_state": {"method": "r²SCAN", "program": "our DFT code", "energy_above_hull_meV_per_atom": 24, "magnetic_order": "none"}, "notes_on_the_results": {"notes": ["The basins leave out 6% of the cell, where the density is under 0.001 electrons per bohr³."]}, "run_times": {"this_property": ["Our DFT code, r²SCAN single point with Bader charges (14 atoms, 200 k-points): 23 s on 16 vCPUs (Intel Xeon)."]}}